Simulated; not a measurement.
{"step": "Ge–H + H on an anion → bare Ge + H₂, in a cell of charge +1", "site": "a dangling bond on Ge, backed by two Ge and one Si", "place": "0.5 Å into the Si₀.₂₅Ge₀.₇₅ from interface 2, relaxed Si₀.₂₅Ge₀.₇₅(001) under SiO₂", "stack": "SiO₂ on relaxed Si₀.₂₅Ge₀.₇₅(001)", "series": ["H that takes the H off one passivated site (at H109, a dangling bond on Ge, backed by two Ge and one Si) in a stack of SiO₂ on relaxed Si₀.₂₅Ge₀.₇₅(001), by that H", "the step X–H + H on an anion → bare X + H₂, in a cell of charge +1 (X is the site's own atom), at the dangling bonds in a stack of SiO₂ on relaxed Si₀.₂₅Ge₀.₇₅(001)", "X–H + H on an anion → bare X + H₂, in a cell of charge +1 (X is the site's own atom), at the dangling bond that H109 leaves in a stack of SiO₂ on relaxed Si₀.₇₅Ge₀.₂₅(001), and in stacks of the same bonding, by the channel's share of Ge"], "model": "The clean cell has 212 atoms and is 11.2 × 11.2 Å in the plane. It repeats 18 Å of Si₀.₂₅Ge₀.₇₅ and 12 Å of amorphous SiO₂, with no vacuum. In the plane the Si₀.₂₅Ge₀.₇₅ has r²SCAN's lattice constant (a = 5.611 Å). The alloy is ordered, but its atoms that bond to the film's anions are all Si, and those that bear H are Ge. Its band edges are those of a 16-atom cell of another order, which in r²SCAN lay within 0.06 eV (about 10% of the gap) of the mean of six random 64-atom ones. The film is one small, fully bonded network of about 2.2 g/cm³, which stands in for the glass. The channel's atoms with one, two and three bonds to O number 5, 2 and 1 at interface 1, and 4, 3 and 2 at interface 2. The cell has the bonds of a model of SiO₂ on relaxed Si₀.₅Ge₀.₅(001). That is one of 48 networks that were annealed by switching bonds under a model of springs, with four H atoms on chosen sorts of site. The learned potential PET-MAD relaxed the lowest, and r²SCAN chose among eight for a low energy, a clean gap, a small field in the channel and a usual density. The cell was aged until 47 anneals and pushes with PET-MAD proposed nothing that r²SCAN put 0.01 eV lower. r²SCAN then relaxed its atoms and its period. A real interface has many local structures, and this is only one. The alloy's order has two planes of pure Ge and two of half Ge in turn, which a trend with depth will follow.", "method": "Plane-wave PAW DFT in our DFT code, with waves that fade out about a cutoff of 510 eV and end at 561, the one k-point (¼, ¼, ¼) and 0.01 eV of Gaussian smearing. A model of springs sketched routes for this step, with its possible partners and the sides from which they meet. A learned potential followed those, and proposed 4 routes. The meta-GGA r²SCAN took a single point at each one's top, and relaxed the ends of each, with all atoms free in a fixed lattice. It ran a climbing-image nudged elastic band of five inner images on 3 of them, and the one with about the lowest top is given, with a preference for the named bonds and for low ends. The screened hybrid HSE06 then relaxed that route's ends and band again. The values in the double range-separated hybrid HISS are single points on HSE06's structures. A charge's periodic images are removed by this study's own solution of Komsa and Pasquarello's model for layered dielectrics. A band edge is the bulk's in the same functional, lined up by the potential in its layer. Every functional's start, top and end were solved with a search for lower electronic states. This is one step at one site of one model, and another mechanism can be lower. The energies have no vibrations, tunnelling or temperature.", "known_errors": "Against 10 measured activation energies of H₂'s reaction with dangling bonds and of the H's loss, with zero-point terms, HSE06 was 0.35 eV off on average (16% of their size). That missed our marks, but beat predicting no change between like cases. The others' mean misses were: HISS 0.36 eV (17%), r²SCAN 0.39 eV (18%). At the Si and Ge of a channel, its barriers counted from H₂ in the gas were on average 0.33 eV too low (21%), and its energies to free an H atom 0.48 eV too high (18%). Some of the measured barriers count from H₂ dissolved in the oxide, which could move that first error by 0.1 eV (6%) either way. Those are all in Si, SiGe, SiC or SiO₂, and no other material's, passivant's or step's energy was checked. This stack's HSE06 barrier for electrons from Si₀.₂₅Ge₀.₇₅ into amorphous SiO₂, as a mean over its interfaces, is 0.81 eV (26%) under one laboratory's measurement. In 162 cases drawn at random, a wider search from another seed found a top over 0.1 eV lower in r²SCAN for 11, by up to 1.05 eV (65% of its barrier). In 124 cases, VASP's r²SCAN barrier on the same structures differed by 0.01 eV on average (0.9%). A site alone was relaxed once from the clean stack's structure, with no search for lower forms. ", "conventions": "The reaction energy is the end's less the start's. Each is this route's own local minimum, with the reactants or the products side by side, and their lowest form can lie well under it. Atoms keep their numbers in the clean stack, but for added ones and the site's own H, which follow those, and z runs across the layers. Each near atom is given in one periodic image, so a bond may cross the cell's edge. An IAO charge is an atom's charge in our DFT code's intrinsic atomic orbitals. This thin cell's gap is wider than the bulk's, so it can hold a carrier on atoms that it would leave in a thick layer.", "bonds_in_HSE06": {"broken": ["Ge3–H213", "O110–H214"], "formed": ["H213–H214"]}, "barrier_eV": {"HSE06": 0.65, "HISS": 0.78, "r²SCAN": 0.51}, "reverse_barrier_eV": {"HSE06": 0.38, "HISS": 0.48, "r²SCAN": 0.33}, "reaction_energy_eV": {"HSE06": 0.27, "HISS": 0.3, "r²SCAN": 0.18}, "eV over the neutral dangling bond alone, H₂ in the gas and a hole at the valence edge of Si₀.₂₅Ge₀.₇₅": {"start": {"HSE06": 0.22, "HISS": 0.04, "r²SCAN": 0.54}, "top": {"HSE06": 0.87, "HISS": 0.81, "r²SCAN": 1.05}, "end": {"HSE06": 0.49, "HISS": 0.34, "r²SCAN": 0.72}}, "agreement_of_the_functionals": {"spread_of_the_barrier": "0.27 eV, or 42% of HSE06's barrier", "all_give_the_reaction_energy_one_sign": true}, "paths": {"HSE06": {"distance_along_it_angstrom": [0.0, 0.53, 1.02, 1.58, 2.12, 2.51, 3.08], "uncorrected_energy_eV": [0.0, 0.06, 0.65, 0.39, 0.29, 0.29, 0.27], "lengths_angstrom": {"Ge3–H213": [1.55, 1.56, 1.76, 2.02, 2.08, 2.09, 2.11], "O110–H214": [0.98, 1.0, 1.43, 2.03, 2.45, 2.58, 2.93], "H213–H214": [1.73, 1.47, 0.9, 0.77, 0.77, 0.77, 0.77]}}, "r²SCAN": {"distance_along_it_angstrom": [0.0, 0.48, 1.0, 1.64, 2.27, 2.8, 3.38], "uncorrected_energy_eV": [0.0, 0.03, 0.51, 0.28, 0.2, 0.2, 0.18], "lengths_angstrom": {"Ge3–H213": [1.55, 1.56, 1.76, 2.03, 2.13, 2.12, 2.15], "O110–H214": [0.98, 1.0, 1.43, 2.08, 2.52, 2.56, 2.91], "H213–H214": [1.74, 1.49, 0.9, 0.77, 0.77, 0.76, 0.77]}}}, "hydrogen's_vibrations_in_r²SCAN": {"moving_atoms_with_all_others_held": ["H213", "H214"], "harmonic_modes_per_cm": {"start": [434, 584, 606, 1151, 1980, 3287], "top": ["369i", 432, 914, 980, 1266, 2089], "end": [220, 248, 324, 488, 688, 4026]}, "zero_point_energy_to_add_eV": {"barrier": {"H": -0.146, "D": -0.104}, "reverse_barrier": {"H": -0.019, "D": -0.014}, "reaction_energy": {"H": -0.127, "D": -0.09}}}, "rates": {"about": "Estimates as (kT/h) exp(−barrier/kT), with any zero-point term above, and with no entropy or tunnelling. They are for atoms that already lie as at that end, so the supply of a reactant isn't in them. A barrier under 0.15 eV has none, nor has a path with no top between its ends, or an end that is held or that lies over a dip. The isotope ratio is from the harmonic partition functions of the modes above. An error of 0.1 eV is a factor of 18 at 125 °C, and of 6 at 400 °C.", "forward at 125 °C": {"log10_per_second": {"HSE06": 6.5, "HISS": 4.9, "r²SCAN": 8.3}, "spread_in_decades": 3.4, "rate_over_that_with_D_for_every_moving_H": 4.0}, "forward at 400 °C": {"log10_per_second": {"HSE06": 9.4, "HISS": 8.4, "r²SCAN": 10.4}, "spread_in_decades": 2.0, "rate_over_that_with_D_for_every_moving_H": 2.4}, "reverse at 125 °C": {"log10_per_second": {"HSE06": 8.3, "HISS": 7.1, "r²SCAN": 9.0}, "spread_in_decades": 1.9, "rate_over_that_with_D_for_every_moving_H": 2.2}, "reverse at 400 °C": {"log10_per_second": {"HSE06": 10.4, "HISS": 9.7, "r²SCAN": 10.8}, "spread_in_decades": 1.1, "rate_over_that_with_D_for_every_moving_H": 2.0}}, "electrons_in_HSE06": {"gap of Si₀.₂₅Ge₀.₇₅, eV": 0.83, "start": {"iao_charges": {"H213": -0.11, "H214": 0.41, "Ge3": 0.01, "O110": -0.72}}, "top": {"iao_charges": {"H213": -0.1, "H214": 0.24, "Ge3": 0.14, "O110": -0.81}, "localised orbitals over the valence edge of Si₀.₂₅Ge₀.₇₅": [{"eV": 0.82, "spin": "both", "filling": 0.0, "largest_shares": {"Ge3": 0.16, "H214": 0.08, "Ge12": 0.07, "H213": 0.07}}]}, "end": {"iao_charges": {"H213": 0.06, "H214": 0.08, "Ge3": 0.17, "O110": -0.9}, "localised orbitals over the valence edge of Si₀.₂₅Ge₀.₇₅": [{"eV": 0.8, "spin": "both", "filling": 0.0, "largest_shares": {"Ge3": 0.25, "H213": 0.07, "H214": 0.06, "Ge12": 0.06}}]}}, "ends_in_HSE06": {"start": [{"atom": "H213", "bonds_angstrom": {"Ge3": 1.549}}, {"atom": "H214", "bonds_angstrom": {"O110": 0.981}}, {"atom": "Ge3", "bonds_angstrom": {"H213": 1.549, "Si108": 2.346, "Ge12": 2.458, "Ge11": 2.476}, "bond_angles_degrees": [99.3, 107.0, 107.3, 108.4, 116.8, 117.2]}, {"atom": "O110", "bonds_angstrom": {"H214": 0.981, "Si4": 1.794, "Si10": 1.883}, "bond_angles_degrees": [106.9, 107.1, 137.9]}], "end": [{"atom": "H213", "bonds_angstrom": {"H214": 0.77}}, {"atom": "H214", "bonds_angstrom": {"H213": 0.77}}, {"atom": "Ge3", "bonds_angstrom": {"Si108": 2.346, "Ge12": 2.465, "Ge11": 2.467}, "bond_angles_degrees": [106.0, 114.8, 125.8]}, {"atom": "O110", "bonds_angstrom": {"Si4": 1.639, "Si10": 1.667}, "bond_angles_degrees": [145.5]}]}, "near_atoms_in_HSE06_angstrom": {"start": {"H214": [0.1, 0.68, -0.09], "H213": [-0.24, -1.0, -0.32], "O110": [0.61, 1.48, 0.16], "Ge3": [-1.25, -2.03, 0.25], "Si4": [2.26, 1.27, -0.5], "Si10": [-0.2, 2.18, 1.71], "O111": [2.53, -0.15, 0.21], "O200": [-2.3, 0.2, -2.08], "O191": [2.11, 1.11, -2.11], "O177": [-0.03, 0.4, -3.34], "Ge19": [-1.35, 0.55, 3.12], "Ge11": [-2.81, -0.8, 1.72], "Si15": [3.03, -1.09, 1.48], "O144": [-2.93, 2.08, 0.11], "Si122": [-1.52, 0.99, -3.26], "Si1": [-1.91, 3.28, 0.55], "Ge12": [0.03, -3.61, 1.62], "O208": [-1.34, 3.98, -0.8], "Si108": [-2.79, -2.95, -1.26], "O172": [-3.83, -1.87, -1.89], "Ge18": [1.33, 3.39, 3.1], "Ge5": [3.79, 3.01, 0.27], "O163": [-3.54, -3.86, -0.15], "O211": [-2.37, -3.94, -2.47]}, "top, those over 0.1 Å from the start": {"H214": [0.0, 0.0, 0.0], "H213": [-0.27, -0.82, -0.25], "O110": [0.6, 1.27, 0.25], "Ge3": [-1.36, -2.07, 0.36], "Si4": [2.15, 1.22, -0.46], "Si10": [-0.16, 2.07, 1.6], "O111": [2.63, -0.2, 0.15], "Ge11": [-2.87, -0.75, 1.79]}, "end, those over 0.1 Å from the start": {"H214": [-0.48, -0.84, -0.78], "H213": [0.1, -1.04, -0.31], "O110": [0.7, 1.67, 0.18], "Ge3": [-1.45, -2.27, 0.42], "Si4": [2.16, 1.29, -0.47], "Si10": [-0.1, 2.16, 1.55], "Ge19": [-1.26, 0.6, 3.07], "Ge12": [0.11, -3.69, 1.69]}}, "other_routes_in_r²SCAN": ["Its top lies 0.04 eV over the given one's.", "Its top lies 0.03 eV over the given one's."], "run_times": ["r²SCAN relaxation in our DFT code (212 atoms): 55 s on 16 vCPUs (AMD EPYC).", "r²SCAN single point with a search for lower states in our DFT code, 5 runs (211 to 213 atoms): 140 to 284 s each on 16 vCPUs (AMD EPYC, AMD EPYC 9R45, Intel Xeon).", "sketches of the reaction's routes from a model of springs: 4 s on 2 vCPUs (AMD EPYC).", "searches for saddles and their ends with a learned potential, and not DFT (213 atoms): 16 s on one shared H100.", "r²SCAN single point in our DFT code, 4 runs (213 atoms): 42 to 74 s each on 16 vCPUs (AMD EPYC, Intel Xeon, Intel Xeon 6975P-C).", "r²SCAN relaxation of a reaction's end in our DFT code, 9 runs (211 to 213 atoms): 109 to 716 s each on 16 vCPUs (AMD EPYC, AMD EPYC 9755, AMD EPYC 9R45, Intel Xeon, Intel Xeon 6975P-C).", "r²SCAN elastic band in our DFT code, 3 runs (213 atoms): 642 to 1,997 s each on 16 vCPUs (AMD EPYC 9755, Intel Xeon).", "HSE06 relaxation in our DFT code (212 atoms): 328 s on 16 vCPUs (AMD EPYC).", "HSE06 single point with a search for lower states in our DFT code, 2 runs (211 to 212 atoms): 38 to 40 s each on one H200.", "HSE06 relaxation of a reaction's end in our DFT code, 2 runs (213 atoms): 382 to 637 s each on 16 vCPUs (AMD EPYC 9755, Intel Xeon).", "HSE06 elastic band in our DFT code (213 atoms): 4,149 s on 32 vCPUs (AMD EPYC 9755).", "HSE06 single point with a search for lower states in our DFT code, 3 runs (213 atoms): 570 to 1,529 s each on 32 vCPUs (AMD EPYC, AMD EPYC 9755).", "HSE06 relaxation of a reaction's end in our DFT code (211 atoms): 26 s on one H200.", "HISS single point with a search for lower states in our DFT code, 3 runs (213 atoms): 1,302 to 1,721 s each on 32 vCPUs (AMD EPYC 9755).", "HISS single point with a search for lower states in our DFT code (212 atoms): 64 s on one H100.", "HISS single point with a search for lower states in our DFT code (211 atoms): 66 s on one H200.", "r²SCAN displacements of hydrogen in our DFT code, 3 runs (213 atoms): 340 to 853 s each on 16 vCPUs (AMD EPYC, AMD EPYC 9755, AMD EPYC 9R45)."]}